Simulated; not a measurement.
{"formula": "La3Zn3Ge2SbO14", "space_group": "P321", "property": "electronic permittivity and Born charges", "method": {"name": "HSE06 perturbation theory, with the ions held, on the structure from r²SCAN", "program": "dft", "known_error": "In our tests of HSE06 on 19 crystals without moments, the electronic permittivity was typically 2% from the measured one, and at worst 35% too low."}, "notes": ["The indices and the reflectance, at normal incidence, hold well below the gap and above the vibrations, and the polarisability is by Clausius and Mossotti's relation. A single permittivity is a mean over directions, and the single index and the reflectance follow from the mean electronic permittivity. The principal indices are listed lowest first, and the birefringence is their spread.", "Tensors have x along a and y in the plane of a and b, and a Born tensor is that of the atom at its site's listed position, with a row for each direction of the field. An element's sites are numbered in the structure's order.", "The values leave out spin–orbit coupling.", "The remaining notes are on the crystal's structure and ground state.", "The gap in r²SCAN is typically 20 to 30% too narrow, by our tests."], "caution": "Some of these results are doubtful; see the notes after them.", "values": {"electronic_permittivity": 3.52, "refractive_index": 1.88, "principal_refractive_indices": [1.871, 1.871, 1.885], "birefringence": 0.014, "reflectance_below_the_gap": 0.093, "electronic_polarisability_Å3_per_formula_unit": 34.3, "electronic_permittivity_tensor": [[3.5, 0, 0], [0, 3.5, 0], [0, 0, 3.55]], "born_charges_e": [{"site": "La", "mean": 4.04, "tensor": [[4.6, 0, 0], [0, 3.86, 0.34], [0, 0.06, 3.66]]}, {"site": "Zn", "mean": 2.23, "tensor": [[2.25, 0, 0], [0, 1.96, -0.14], [0, 0.03, 2.47]]}, {"site": "Ge", "mean": 3.06, "tensor": [[2.86, -0.18, 0], [0.18, 2.86, 0], [0, 0, 3.44]]}, {"site": "Sb", "mean": 4.46, "tensor": [[4.56, 0, 0], [0, 4.56, 0], [0, 0, 4.25]]}, {"site": "O1", "mean": -2.04, "tensor": [[-1.81, 0.1, 0], [-0.1, -1.81, 0], [0, 0, -2.51]]}, {"site": "O2", "mean": -2.14, "tensor": [[-1.97, 0.39, -0.47], [0.39, -2.34, -0.12], [-0.42, -0.11, -2.11]]}, {"site": "O3", "mean": -2.07, "tensor": [[-2.28, 0.09, 0.13], [-0.04, -1.97, 0.38], [0.07, 0.34, -1.98]]}]}, "structure": {"cell": {"a": 8.328, "c": 5.238}, "sites": [["La", "3e", 0.4213, 0, 0], ["Zn", "3f", 0.7633, 0, 0.5], ["Ge", "2d", "1/3", "2/3", 0.5502], ["Sb", "1a", 0, 0, 0], ["O", "2d", "1/3", "2/3", 0.2169], ["O", "6g", 0.0837, 0.2238, 0.2192], ["O", "6g", 0.1516, 0.6811, 0.6994]], "relaxed_in": "r²SCAN", "starting_structure": "a measured one from the Crystallography Open Database"}, "ground_state": {"method": "r²SCAN", "program": "dft", "energy_above_hull_meV_per_atom": 3, "magnetic_order": "none"}, "notes_on_the_results": {"notes": ["The structure's stability wasn't tested in HSE06. In r²SCAN a vibration at Γ is imaginary, at 57i cm⁻¹.", "The remaining notes are on the crystal's structure and ground state.", "The crystal's relaxation began in space group C2 with 23 atoms in the primitive cell, and ended within 0.03 Å of the higher symmetry of space group P321."]}, "run_times": {"this_property": ["HSE06 single point (23 atoms, 9 k-points): 18 s on 16 vCPUs (AMD EPYC).", "HSE06 DFPT permittivity and Born charges with their ground state (23 atoms, 9 k-points, further k-points of its own for the field's response): 63 s on 16 vCPUs (AMD EPYC).", "Together these used 22 vCPU-minutes."]}}